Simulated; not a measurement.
{"formula": "BiTiSbO6", "space_group": "P312", "property": "effective masses", "method": {"name": "r²SCAN without spin–orbit coupling or phonons, as the bare bands' conductivity masses, averaged over each edge's carriers at 300 K", "program": "The DFT code and BoltzTraP2 26.3.1", "known_error": "Without spin–orbit coupling, masses in compounds of Tl, Pb, Bi, Po or At can be far off, and in our tests on two lead chalcogenides were about four times the measured ones or more."}, "notes": ["A carrier's mass is the harmonic mean over directions.", "The distance to the next band is the least at one k-point, among the states within 0.1 eV of the edge.", "Spin–orbit coupling on its heavy atoms can change the masses markedly.", "The remaining notes are on the crystal's structure and ground state.", "With spin–orbit coupling a gap in r²SCAN is usually too narrow, so it needn't be nearer the real one than the gap without."], "structure": {"cell": {"a": 5.231, "c": 4.961}, "sites": [["Bi", "1a", 0, 0, 0], ["Ti", "1d", "1/3", "2/3", 0.5], ["Sb", "1f", "2/3", "1/3", 0.5], ["O", "6l", 0.0022, 0.3715, 0.2825]], "relaxed_in": "r²SCAN", "starting_structure": "a calculated one, made by putting other elements into a structure from the Materials Project or the Crystallography Open Database and relaxing it with the learned potential PET-OMat"}, "values": {"electron_mass_mₑ": 1.1, "electron_masses_by_direction_mₑ": {"in the ab plane": 0.79, "along c": 3.9}, "electron_density_of_states_mass_mₑ": 1.2, "effective_density_of_conduction_states_at_300_K_per_cm3": 3.2e+19, "conduction_bottom_at": "A", "distance_to_the_next_conduction_band_eV": 0.53, "hole_mass_mₑ": 0.67, "hole_masses_by_direction_mₑ": {"in the ab plane": 0.79, "along c": 0.53}, "hole_density_of_states_mass_mₑ": 0.66, "effective_density_of_valence_states_at_300_K_per_cm3": 1.3e+19, "valence_top_at": "A", "distance_to_the_next_valence_band_eV": 1.2}, "ground_state": {"method": "r²SCAN", "program": "dft", "energy_above_hull_meV_per_atom": 27, "magnetic_order": "none"}, "notes_on_the_results": {"notes": ["The remaining notes are on the crystal's structure and ground state.", "Without spin–orbit coupling, a wide gap in r²SCAN of an oxide of Bi is typically within about 10% of the measured edge of absorption."]}, "run_times": {"this_property": ["r²SCAN single point with band energies, 3 runs (9 atoms, 96 k-points): from 14 s (bands at 56 k-points) to 26 s (bands at 148 k-points) on 4 vCPUs (AMD EPYC), summing to 55 s.", "r²SCAN single point with band energies, 2 runs (9 atoms, 96 k-points, bands at 320 k-points): 9 to 10 s each on 16 vCPUs (AMD EPYC).", "BoltzTraP2, band interpolation and Boltzmann transport (9 atoms, 2 bands, 242 irreducible k-points): 5 s on 4 vCPUs (Intel Xeon).", "Together these used 9.1 vCPU-minutes."]}}